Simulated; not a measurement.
{"formula": "Pr11Ni4In9", "space_group": "Cmmm", "property": "surface energy and work function", "of": {"face": "(1 0 0)", "termination": "2 Pr, with Pr at 0.99 Å beneath it as cut"}, "method": {"name": "r²SCAN on a slab", "program": "our DFT code", "known_error": "In our r²SCAN tests, work functions were 0.2 eV too low on average and up to 0.7 (37 faces of 16 crystals), and five elements' mean surface energies within 21% of measurement; compounds' are untested."}, "notes": ["The slab has no spin, so any moment that Ni would take up at the face is left out.", "The surface stress is rough: in our test on one face of a metal, it went from 0.8 to 1.9 N/m with the mesh and the thickness.", "The cut isn't flat, but goes round some atoms.", "The cut breaks 28.3 Pr–In (3.26 to 3.60 Å), 7.1 Pr–Pr (3.60 to 3.69 Å) and 4.7 Ni–In (2.99 Å) bonds per nm², for the two new faces together.", "The slab is bare and stoichiometric. A learned potential (PET-OMat) chose its cut and starting positions, from which r²SCAN relaxed it. A reconstruction may have been missed, and no other thickness was tried.", "The remaining notes are on the crystal's structure and ground state.", "Pr is calculated as trivalent, with its 4f electrons held in the core, so their moment and levels are left out. Its PAW file is pslibrary's, regenerated with an added f projector that was set by agreement with VASP."], "structure": {"cell": {"a": 14.902, "b": 22.326, "c": 3.799}, "sites": [["Pr", "2a", 0, 0, 0], ["Pr", "4g", 0.3134, 0, 0], ["Pr", "4i", 0, 0.1625, 0], ["Pr", "4i", 0, 0.3748, 0], ["Pr", "8p", 0.2473, 0.1694, 0], ["Ni", "8q", 0.1538, 0.3984, 0.5], ["In", "2c", 0.5, 0, 0.5], ["In", "8q", 0.1015, 0.2659, 0.5], ["In", "8q", 0.1515, 0.0692, 0.5]], "relaxed_in": "r²SCAN", "starting_structure": "a calculated one from the Materials Project", "slab": {"atoms": 48, "thickness_A": 14.9, "surface_cell": {"a": 3.8, "b": 22.33, "gamma": 90.0}}}, "values": {"surface_energy_J_per_m2": 1.09, "work_function_eV": 2.76, "tensile_surface_stress_averaged_over_directions_N_per_m": 0.2, "outer_atoms_move_out_from_slab_middle_A": {"Pr": -0.18}}, "ground_state": {"method": "r²SCAN", "program": "our DFT code", "energy_above_hull_meV_per_atom": 0, "magnetic_order_without_4f_moments": "none"}, "notes_on_the_results": {"notes": ["Another cut of this face gives 1.1 J/m²."]}, "run_times": {"this_property": ["The learned potential PET-OMat, first guess at the structure, which DFT may not use (24 atoms): 8 s on 4 vCPUs (AMD EPYC).", "The learned potential PET-OMat, screening and relaxations of candidate slabs, 3 runs (at most 112 atoms): from 47 s (1 face) to 5.2 min (12 faces) on 16 vCPUs, summing to 7.1 min.", "Our DFT code, r²SCAN relaxation in a fixed cell, 5 runs (cell with vacuum): from 47 s (24 atoms, 30 k-points, 5 steps) to 3.9 min (48 atoms, 20 k-points, 5 steps) on 16 vCPUs (Intel Xeon), summing to 10 min.", "Our DFT code, r²SCAN single point, 9 runs: from 52 s (24 atoms, 60 k-points, cell with vacuum) to 2.5 min (48 atoms, 270 k-points) on 16 vCPUs (Intel Xeon), summing to 14 min.", "Together these used 8.4 vCPU-hours.", "These runs were for 5 cuts of its faces together."]}}